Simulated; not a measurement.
{"formula": "LiTl2CdBr5", "space_group": "Cmc2_1", "property": "orbital make-up of the electronic states", "method": {"name": "r²SCAN+rVV10, with Löwdin's projections of the states", "program": "our DFT code", "known_error": "In our tests on 61 crystals, our DFT code and VASP agreed within 0.05 eV on a centre and 1 point on a share nine times in ten, but another choice of orbitals often changes a share by 10 to 60% of itself, and typically moves a centre by 0.1 eV, or by 0.3 for an early metal's d and 0.7 for a metal's p."}, "notes": ["Our DFT code projects the states on free atoms' orbitals, made orthogonal by Löwdin's method, and our own script averages over energy, so counts and shares are approximate.", "A shell's centre is the mean energy of the middle 80% of its filled states, over all its element's atoms, and its marks are the means around their 10% and 90% points. Its count includes its share of the bonds, so a formally empty shell has one too.", "In our tests against measurement (in arXiv:1505.05245 and arXiv:2007.11150), r²SCAN put the d states of Zn and Cd 1.6 to 3.2 eV too high.", "Energies are from the valence-band top, and states are counted down to −17 eV. A shell may have gaps between its marks, so its centre is a mean and needn't be a level. Weight in a distant band can pull a mark far out, and the centre too.", "The shares of the highest filled and the lowest empty state are means over any states that are degenerate with them. Those within 0.3 eV can differ, since a flatter band nearby can outweigh that state.", "These states are calculated without spin–orbit coupling, which would split Br 4p and Tl 6p.", "The remaining notes are on the crystal's structure and ground state.", "Without spin–orbit coupling, the gap in r²SCAN+rVV10 of a halide of Tl or Pb is typically about 10% too narrow."], "caution": "Some of these results are doubtful; see the notes after them.", "structure": {"cell": {"a": 4.197, "b": 18.749, "c": 13.502}, "sites": [["Li", "4a", 0, 0.0577, 0], ["Tl", "4a", 0, 0.3707, 0.1313], ["Tl", "4a", 0, 0.3934, 0.7594], ["Cd", "4a", 0, 0.2926, 0.4228], ["Br", "4a", 0, 0.0034, 0.6599], ["Br", "4a", 0, 0.148, 0.4411], ["Br", "4a", 0, 0.1901, 0.0637], ["Br", "4a", 0, 0.2157, 0.7856], ["Br", "4a", 0, 0.4411, 0.3995]], "relaxed_in": "r²SCAN+rVV10", "starting_structure": "a calculated one from the Alexandria database"}, "values": {"filled_shells": {"Tl 6s": {"electrons_per_atom": 2.0, "centre_eV": -3.63, "lower_mark_eV": -5.0, "upper_mark_eV": -0.5}, "Tl 6p": {"electrons_per_atom": 0.8, "centre_eV": null, "lower_mark_eV": null, "upper_mark_eV": -1.4}, "Cd 4d": {"electrons_per_atom": 10.0, "centre_eV": -7.95, "lower_mark_eV": -8.1, "upper_mark_eV": -7.9}, "Br 4p": {"electrons_per_atom": 5.5, "centre_eV": -2.08, "lower_mark_eV": -3.9, "upper_mark_eV": -1.0}}, "shares_within_0.3_eV_of_the_valence_band_top_percent": {"Br 4p": 64, "Tl 6s": 32, "Tl 6p": 2, "the rest": 1}, "shares_within_0.3_eV_of_the_conduction_band_bottom_percent": {"Tl 6p": 23, "Br 4p": 21, "Tl 6s": 1, "the rest": 56}, "shares_of_the_highest_filled_state_percent": {"Br 4p": 64, "Tl 6s": 33, "Tl 6p": 2, "the rest": 1}, "shares_of_the_lowest_empty_state_percent": {"Tl 6p": 30, "Br 4p": 17, "the rest": 52}}, "ground_state": {"method": "r²SCAN+rVV10", "program": "our DFT code", "energy_above_hull_meV_per_atom": 18, "magnetic_order": "none"}, "notes_on_the_results": {"notes": ["Part of Tl 6p lies far down, among the s bands, which pull its lower mark down to −14.4 eV, and can pull its centre too, which comes out at −4.58 eV, so neither is given as a value.", "The rest of the states lies in shells that aren't named, such as most elements' outer s, or in no orbital, as between the atoms. At the conduction-band bottom it is so large that the named shells are a poor description. Most metals' empty p shells aren't projected on, so their neighbours' counts and shares take in part of that weight."]}, "run_times": {"this_property": ["Our DFT code, r²SCAN+rVV10 single point with density of states (18 atoms, 108 k-points, 784-point k-mesh for the density of states): 1.9 min on 16 vCPUs (Intel Xeon)."]}}